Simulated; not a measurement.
{"material": "amorphous MgO on monolayer MoTe₂", "family": "amorphous insulators on monolayer channels", "design": {"channel": "MoTe2", "host": "Mg", "guest": null, "share": 0.5, "nitrogen": 0}, "what": "one periodic stack of amorphous MgO and monolayer MoTe₂, with two interfaces", "formula": "Mg90Mo12H8O94Te24", "method": "A stack is periodic, with one perfect trigonal prismatic sheet of 12 formula units between the two faces of a film of the insulator. The film was melted and quenched alone by the learned potential PET-MAD, with every mass set to 25 u, and four hydrogens on each face, which extra anions balance (two H₂O in an oxide). Restraints kept it within 21 Å, the anions apart, and each hydrogen on an anion near its face. That potential, with D3's dispersion, laid the sheet on the film and set the stack's height. Then r²SCAN+rVV10 relaxed its atoms for up to about eight steps at Γ, and r²SCAN at one other k-point lined up the sheet and the film's middle by the potentials at their atoms. The insulator's edges are medians over 6 cells of the glass alone, which PET-MAD quenched and r²SCAN relaxed. They are from PBE0 with 1/ε∞ of exact exchange, in one snapshot of PET-MAD's zero-point and 300 K vibrations. The sheet is cut from the 2H crystal, as r²SCAN+rVV10 relaxes that. Its edges are the free sheet's in HSE06, each moved as spin–orbit coupling moves r²SCAN's. The code is our DFT code, but for the crystal, the spin–orbit shifts and the glass's ε∞, which are VASP's.", "check_against_measurements": {"summary": "This method failed its check, against 20 barriers for holes by photoemission on MoS₂ and WS₂ of one or more layers. A change of insulator was 1.31 eV off (root mean square), where 0.5 was allowed and predicting no change gives 1.28. The values were 1.0 eV off, and the worst, one each of TiO₂ and ZnO, 2.5 eV. Three changes of channel on silica were 0.95 eV off, against 0.57. Six conduction edges by internal photoemission were from 0.4 eV too low to 1.4 eV too high. These figures are from before hydrogen was tethered to the anions in the melt. The channel's gap, which the barrier for electrons subtracts, is unchecked, as are the density, the permittivity and the bonds.", "properties": {}}, "caveats": ["The barriers rest on the dipoles of the film's faces, which the potential and the assumed amount of hydrogen set, and the standard errors leave that out. The potential feels no long-range field, and nothing keeps a film unpolarised. So a stack's barriers are for the film's middle, between faces whose own can differ by 2 eV. An insulator that is grown on a sheet may meet it quite differently, and its screening of the sheet's gap isn't included.", "A stack has a gap if r²SCAN gives it over 0.3 eV at its one k-point. The others are averaged in, and the mean is unsound if they are the majority.", "By our own rule, a cell is partly crystallised if its cations' strongest Bragg peak is over half a perfect crystal's. Glassy ones have 0.15 to 0.4 of it, and some lie between.", "The hybrid's gaps of these glasses can miss those of real films by about 2 eV either way. Silica's is 9.9 eV against a measured 8.9 (Afanas'ev and Stesmans, 2000).", "The quick quench leaves defects in some films, such as molecules of water, or silicon with under four anions."], "this_stack": {"electron_barrier_ev": 2.351, "hole_barrier_ev": 1.937, "r2scan_gap_at_one_k_point_ev": 1.381}, "mean_of_all_stacks": {"electron_barrier_ev": 2.377, "hole_barrier_ev": 1.91, "percent_with_a_gap": 100.0}, "partly_crystallised": false, "strongest_bragg_peak_of_the_cations": 0.307, "closest_pair_across_without_hydrogen": {"atoms": "Te–O", "angstrom": 2.94}, "hydrogens_on_no_anion": 0, "quench_ps": 15.0, "structure_from_learned_potential": {"lattice_angstrom": [[12.271, 0.0, 0.0], [-6.135, 10.627, 0.0], [0.0, 0.0, 26.013]], "sites_fractional": [["Mo", 0.1603, 0.628, 0.0697], ["Te", 0.8266, 0.2935, 0.0002], ["Te", 0.8293, 0.2964, 0.1391], ["Mo", 0.3266, 0.9622, 0.0697], ["Te", 0.9944, 0.6258, 0.9993], ["Te", 0.9943, 0.628, 0.1384], ["Mo", 0.1603, 0.1276, 0.0699], ["Te", 0.8283, 0.7947, 0.9997], ["Te", 0.8293, 0.7909, 0.1344], ["Mo", 0.3256, 0.4598, 0.0701], ["Te", 0.9944, 0.1275, 0.0003], ["Te", 0.9942, 0.1281, 0.139], ["Mo", 0.4918, 0.7931, 0.0703], ["Te", 0.1593, 0.4607, 0.0007], ["Te", 0.1577, 0.4589, 0.1377], ["Mo", 0.4937, 0.2948, 0.0702], ["Te", 0.1627, 0.963, 0.9993], ["Te", 0.1595, 0.9603, 0.1383], ["Mo", 0.6598, 0.625, 0.0681], ["Te", 0.3268, 0.2944, 0.0005], ["Te", 0.3265, 0.2941, 0.1393], ["Mo", 0.8292, 0.9619, 0.0694], ["Te", 0.4917, 0.6271, 0.0008], ["Te", 0.495, 0.6258, 0.137], ["Mo", 0.6618, 0.1296, 0.071], ["Te", 0.3269, 0.7946, 0.0008], ["Te", 0.3255, 0.7962, 0.1379], ["Mo", 0.8274, 0.4609, 0.0695], ["Te", 0.4946, 0.127, 0.0019], ["Te", 0.4932, 0.1284, 0.1391], ["Mo", 0.9976, 0.7945, 0.0678], ["Te", 0.66, 0.4589, 0.0001], ["Te", 0.6611, 0.4613, 0.1387], ["Mo", 0.9923, 0.2927, 0.069], ["Te", 0.6594, 0.9602, 0.0023], ["Te", 0.6609, 0.9602, 0.1381], ["O", 0.0351, 0.4511, 0.2982], ["Mg", 0.3619, 0.287, 0.6907], ["O", 0.1272, 0.759, 0.4902], ["O", 0.7098, 0.5981, 0.7229], ["Mg", 0.4803, 0.6913, 0.8296], ["Mg", 0.1239, 0.9969, 0.8389], ["O", 0.6332, 0.3155, 0.5047], ["O", 0.4947, 0.0948, 0.8117], ["O", 0.4473, 0.383, 0.5691], ["Mg", 0.9794, 0.8328, 0.3085], ["Mg", 0.1574, 0.4454, 0.8615], ["O", 0.5661, 0.7686, 0.2795], ["Mg", 0.376, 0.1253, 0.8664], ["Mg", 0.7497, 0.7014, 0.4599], ["O", 0.3623, 0.0102, 0.3316], ["O", 0.2457, 0.1755, 0.8637], ["Mg", 0.8277, 0.0397, 0.6978], ["Mg", 0.7072, 0.8705, 0.3945], ["O", 0.3181, 0.6121, 0.2257], ["Mg", 0.6448, 0.492, 0.652], ["O", 0.2466, 0.9516, 0.8601], ["Mg", 0.5955, 0.0064, 0.8159], ["O", 0.7129, 0.0241, 0.7623], ["O", 0.0335, 0.6336, 0.3789], ["O", 0.344, 0.563, 0.8725], ["Mg", 0.32, 0.7501, 0.6265], ["Mg", 0.6289, 0.7739, 0.55], ["O", 0.5348, 0.2578, 0.8924], ["Mg", 0.8832, 0.1898, 0.8664], ["O", 0.3113, 0.2228, 0.3343], ["O", 0.4279, 0.4604, 0.4427], ["O", 0.0912, 0.4641, 0.4256], ["Mg", 0.2712, 0.2474, 0.5657], ["O", 0.5815, 0.5424, 0.2729], ["O", 0.9244, 0.77, 0.4427], ["O", 0.4496, 0.3359, 0.7631], ["Mg", 0.9058, 0.2744, 0.648], ["Mg", 0.2129, 0.6325, 0.3978], ["O", 0.5051, 0.0924, 0.5975], ["O", 0.906, 0.0517, 0.4347], ["O", 0.199, 0.93, 0.661], ["Mg", 0.3392, 0.523, 0.6934], ["Mg", 0.6969, 0.1068, 0.3554], ["Mg", 0.7077, 0.7319, 0.3016], ["Mg", 0.5408, 0.1625, 0.4646], ["O", 0.8837, 0.0543, 0.5421], ["Mg", 0.5253, 0.2646, 0.5665], ["O", 0.0827, 0.3455, 0.6294], ["O", 0.1687, 0.2824, 0.4079], ["O", 0.276, 0.8195, 0.4037], ["O", 0.559, 0.3752, 0.3461], ["O", 0.4303, 0.8557, 0.6821], ["Mg", 0.1235, 0.3994, 0.7561], ["O", 0.6139, 0.9158, 0.5767], ["O", 0.8343, 0.5983, 0.639], ["Mg", 0.4885, 0.6584, 0.4534], ["Mg", 0.9184, 0.2654, 0.2985], ["O", 0.8461, 0.416, 0.4474], ["Mg", 0.6093, 0.194, 0.6579], ["Mg", 0.1132, 0.6724, 0.5559], ["O", 0.9915, 0.8481, 0.5817], ["O", 0.8614, 0.246, 0.3716], ["Mg", 0.109, 0.6345, 0.7585], ["Mg", 0.2896, 0.0565, 0.4842], ["Mg", 0.1056, 0.796, 0.4167], ["O", 0.9596, 0.2188, 0.7267], ["O", 0.477, 0.4752, 0.6692], ["Mg", 0.9842, 0.5785, 0.305], ["O", 0.578, 0.6849, 0.3819], ["O", 0.1293, 0.5234, 0.534], ["O", 0.3198, 0.4468, 0.2961], ["O", 0.3274, 0.6487, 0.4584], ["O", 0.3296, 0.5896, 0.6219], ["Mg", 0.675, 0.9309, 0.2515], ["Mg", 0.108, 0.2269, 0.6677], ["O", 0.9144, 0.5672, 0.5395], ["Mg", 0.9169, 0.4626, 0.8214], ["Mg", 0.9874, 0.2054, 0.3926], ["O", 0.693, 0.2881, 0.7262], ["O", 0.3332, 0.1334, 0.55], ["Mg", 0.8676, 0.6259, 0.3844], ["Mg", 0.7632, 0.4924, 0.4901], ["O", 0.6912, 0.0943, 0.882], ["Mg", 0.7024, 0.4943, 0.2999], ["Mg", 0.7899, 0.2087, 0.7519], ["O", 0.6577, 0.3548, 0.6213], ["Mg", 0.6818, 0.258, 0.863], ["Mg", 0.9808, 0.9421, 0.411], ["O", 0.1087, 0.0106, 0.4756], ["Mg", 0.5351, 0.5206, 0.7444], ["O", 0.228, 0.825, 0.7555], ["O", 0.1016, 0.7584, 0.2798], ["Mg", 0.3219, 0.2804, 0.419], ["Mg", 0.4808, 0.7585, 0.3435], ["O", 0.094, 0.911, 0.3664], ["Mg", 0.0278, 0.7518, 0.6464], ["O", 0.7712, 0.0859, 0.2873], ["Mg", 0.6978, 0.3625, 0.3921], ["Mg", 0.4397, 0.5227, 0.6009], ["O", 0.9301, 0.4363, 0.6646], ["Mg", 0.8436, 0.4497, 0.6011], ["O", 0.9503, 0.0707, 0.846], ["Mg", 0.5219, 0.2218, 0.7563], ["Mg", 0.8829, 0.9375, 0.592], ["Mg", 0.4585, 0.5954, 0.2548], ["Mg", 0.8732, 0.6999, 0.7617], ["O", 0.6794, 0.0999, 0.5012], ["O", 0.7095, 0.5375, 0.4216], ["Mg", 0.1069, 0.9082, 0.745], ["O", 0.4503, 0.8315, 0.8063], ["Mg", 0.3351, 0.0755, 0.6202], ["Mg", 0.8211, 0.4686, 0.7078], ["Mg", 0.8425, 0.8889, 0.8354], ["O", 0.869, 0.2957, 0.5669], ["Mg", 0.8271, 0.6727, 0.5736], ["O", 0.1594, 0.2901, 0.5194], ["O", 0.8001, 0.441, 0.8758], ["Mg", 0.9133, 0.027, 0.2973], ["Mg", 0.0304, 0.1466, 0.7784], ["Mg", 0.4355, 0.3792, 0.2972], ["Mg", 0.0555, 0.3479, 0.5572], ["Mg", 0.0152, 0.5267, 0.4791], ["Mg", 0.6313, 0.8324, 0.757], ["Mg", 0.1128, 0.21, 0.8799], ["O", 0.3364, 0.7898, 0.553], ["Mg", 0.7797, 0.7542, 0.6743], ["O", 0.3961, 0.1819, 0.4339], ["O", 0.1507, 0.3102, 0.8141], ["O", 0.4173, 0.9873, 0.4772], ["O", 0.21, 0.5733, 0.7177], ["O", 0.2388, 0.3449, 0.7177], ["O", 0.7031, 0.8595, 0.6899], ["Mg", 0.3356, 0.9029, 0.8169], ["Mg", 0.216, 0.5306, 0.2871], ["O", 0.6658, 0.7876, 0.8248], ["O", 0.9628, 0.0483, 0.6521], ["Mg", 0.0325, 0.8453, 0.5085], ["O", 0.2295, 0.1765, 0.6374], ["Mg", 0.3418, 0.949, 0.7014], ["O", 0.6768, 0.8153, 0.4715], ["Mg", 0.4508, 0.1871, 0.3609], ["O", 0.1485, 0.0816, 0.7655], ["Mg", 0.3652, 0.7368, 0.7413], ["O", 0.074, 0.9982, 0.2734], ["O", 0.9602, 0.8206, 0.6996], ["O", 0.0371, 0.3052, 0.9049], ["Mg", 0.5186, 0.48, 0.5089], ["Mg", 0.4463, 0.9724, 0.397], ["Mg", 0.3177, 0.6217, 0.54], ["Mg", 0.1152, 0.5161, 0.6496], ["O", 0.4639, 0.6407, 0.7521], ["O", 0.0923, 0.5096, 0.8101], ["O", 0.9287, 0.5766, 0.7636], ["O", 0.6985, 0.596, 0.5199], ["O", 0.8267, 0.2777, 0.82], ["Mg", 0.778, 0.2815, 0.5021], ["Mg", 0.5583, 0.5144, 0.3885], ["Mg", 0.0346, 0.1173, 0.4944], ["O", 0.845, 0.8877, 0.3497], ["O", 0.9657, 0.846, 0.8087], ["O", 0.2997, 0.6832, 0.3303], ["O", 0.7408, 0.1144, 0.6528], ["Mg", 0.6014, 0.9224, 0.6516], ["O", 0.8177, 0.4516, 0.336], ["Mg", 0.1981, 0.2931, 0.3319], ["O", 0.5826, 0.9274, 0.3774], ["O", 0.8108, 0.8848, 0.2488], ["Mg", 0.9464, 0.4267, 0.382], ["Mg", 0.7651, 0.0044, 0.4843], ["Mg", 0.2783, 0.2634, 0.7926], ["Mg", 0.3058, 0.8039, 0.4786], ["O", 0.1343, 0.6793, 0.6289], ["O", 0.8337, 0.6688, 0.3126], ["O", 0.0258, 0.1957, 0.3172], ["Mg", 0.0863, 0.9942, 0.6494], ["Mg", 0.2567, 0.8228, 0.3281], ["Mg", 0.2188, 0.0416, 0.3235], ["O", 0.4314, 0.1391, 0.6918], ["Mg", 0.4971, 0.9713, 0.5453], ["O", 0.4759, 0.6146, 0.5327], ["Mg", 0.2101, 0.4221, 0.4575], ["O", 0.7417, 0.7637, 0.6001], ["O", 0.593, 0.1702, 0.3907], ["Mg", 0.7548, 0.101, 0.5735], ["H", 0.839, 0.8712, 0.2162], ["H", 0.0871, 0.0119, 0.237], ["H", 0.3432, 0.6996, 0.2239], ["H", 0.1185, 0.7722, 0.2435], ["H", 0.7834, 0.4967, 0.8954], ["H", 0.3727, 0.5538, 0.9058], ["H", 0.5449, 0.3315, 0.9091], ["H", 0.6586, 0.0467, 0.9133]]}, "structure_after_r2scan": {"lattice_angstrom": [[12.271, 0.0, 0.0], [-6.135, 10.627, 0.0], [0.0, 0.0, 26.013]], "sites_fractional": [["Mo", 0.1782, 0.6085, 0.0687], ["Te", 0.8453, 0.2763, 0.999], ["Te", 0.8453, 0.2769, 0.1385], ["Mo", 0.345, 0.9444, 0.0673], ["Te", 0.012, 0.6073, 0.9983], ["Te", 0.0127, 0.6091, 0.1377], ["Mo", 0.1779, 0.1084, 0.0692], ["Te", 0.8451, 0.7748, 0.9988], ["Te", 0.848, 0.773, 0.1359], ["Mo", 0.3433, 0.4413, 0.0703], ["Te", 0.0122, 0.1091, 0.9998], ["Te", 0.0113, 0.109, 0.1381], ["Mo", 0.5082, 0.774, 0.0686], ["Te", 0.1773, 0.4403, 0.9998], ["Te", 0.1748, 0.4405, 0.1383], ["Mo", 0.5114, 0.275, 0.0695], ["Te", 0.1783, 0.9441, 0.9978], ["Te", 0.1786, 0.9411, 0.1371], ["Mo", 0.6781, 0.6086, 0.0688], ["Te", 0.345, 0.2761, 0.0005], ["Te", 0.3444, 0.2745, 0.1391], ["Mo", 0.8466, 0.9414, 0.0688], ["Te", 0.5093, 0.6068, 0.0002], ["Te", 0.5118, 0.6094, 0.1373], ["Mo", 0.6781, 0.1118, 0.0692], ["Te", 0.3438, 0.7755, 0.9984], ["Te", 0.3432, 0.7791, 0.1361], ["Mo", 0.8457, 0.4427, 0.0687], ["Te", 0.5124, 0.1106, 0.9994], ["Te", 0.5102, 0.1082, 0.1384], ["Mo", 0.0137, 0.7749, 0.0674], ["Te", 0.6778, 0.442, 0.0005], ["Te", 0.679, 0.4424, 0.1383], ["Mo", 0.0098, 0.2744, 0.0685], ["Te", 0.6779, 0.942, 0.0011], ["Te", 0.6766, 0.9424, 0.1361], ["O", 0.034, 0.4526, 0.294], ["Mg", 0.358, 0.2936, 0.6914], ["O", 0.125, 0.7626, 0.4898], ["O", 0.7064, 0.6006, 0.7249], ["Mg", 0.4702, 0.6961, 0.8308], ["Mg", 0.1154, 0.991, 0.8387], ["O", 0.6312, 0.3209, 0.5042], ["O", 0.4957, 0.1065, 0.8146], ["O", 0.4478, 0.3905, 0.5704], ["Mg", 0.9796, 0.8342, 0.3067], ["Mg", 0.1493, 0.4464, 0.8623], ["O", 0.5634, 0.7692, 0.2788], ["Mg", 0.369, 0.1306, 0.8672], ["Mg", 0.7481, 0.7058, 0.458], ["O", 0.361, 0.0123, 0.33], ["O", 0.2362, 0.1755, 0.8646], ["Mg", 0.8265, 0.0437, 0.6979], ["Mg", 0.7055, 0.8745, 0.3939], ["O", 0.3206, 0.6169, 0.2237], ["Mg", 0.6418, 0.498, 0.6524], ["O", 0.2435, 0.9548, 0.8634], ["Mg", 0.5909, 0.0085, 0.8172], ["O", 0.7076, 0.0258, 0.7633], ["O", 0.0343, 0.6387, 0.377], ["O", 0.3357, 0.5641, 0.8736], ["Mg", 0.3194, 0.755, 0.6262], ["Mg", 0.6264, 0.7778, 0.5496], ["O", 0.5238, 0.2558, 0.8998], ["Mg", 0.8724, 0.1918, 0.8701], ["O", 0.3101, 0.2245, 0.3324], ["O", 0.427, 0.4637, 0.4435], ["O", 0.0887, 0.4689, 0.4258], ["Mg", 0.272, 0.2558, 0.5653], ["O", 0.5809, 0.5423, 0.2709], ["O", 0.9233, 0.7745, 0.4413], ["O", 0.4428, 0.3376, 0.764], ["Mg", 0.9038, 0.2812, 0.6489], ["Mg", 0.2101, 0.6358, 0.3971], ["O", 0.5057, 0.0989, 0.5973], ["O", 0.9049, 0.0549, 0.4341], ["O", 0.1951, 0.9405, 0.6624], ["Mg", 0.3355, 0.5281, 0.6947], ["Mg", 0.6954, 0.111, 0.3543], ["Mg", 0.7071, 0.7345, 0.3013], ["Mg", 0.5406, 0.1659, 0.4643], ["O", 0.8806, 0.0575, 0.5421], ["Mg", 0.526, 0.2717, 0.5665], ["O", 0.0807, 0.35, 0.6309], ["O", 0.1689, 0.2892, 0.4064], ["O", 0.275, 0.8227, 0.403], ["O", 0.5576, 0.3783, 0.3462], ["O", 0.4282, 0.86, 0.6823], ["Mg", 0.1166, 0.4012, 0.7568], ["O", 0.6126, 0.9201, 0.577], ["O", 0.8315, 0.6041, 0.6393], ["Mg", 0.4858, 0.6616, 0.4535], ["Mg", 0.9184, 0.2681, 0.2979], ["O", 0.8447, 0.4208, 0.4478], ["Mg", 0.6096, 0.1995, 0.6581], ["Mg", 0.1136, 0.6792, 0.5566], ["O", 0.9897, 0.858, 0.5815], ["O", 0.861, 0.2491, 0.3705], ["Mg", 0.1033, 0.6384, 0.7604], ["Mg", 0.2886, 0.0595, 0.4847], ["Mg", 0.1051, 0.8011, 0.4159], ["O", 0.9544, 0.2212, 0.7276], ["O", 0.4748, 0.4832, 0.6706], ["Mg", 0.9836, 0.579, 0.304], ["O", 0.5762, 0.6871, 0.3812], ["O", 0.1269, 0.5278, 0.5353], ["O", 0.3189, 0.4484, 0.2945], ["O", 0.3247, 0.6514, 0.458], ["O", 0.3269, 0.595, 0.623], ["Mg", 0.6726, 0.9322, 0.2517], ["Mg", 0.1044, 0.23, 0.6697], ["O", 0.9126, 0.5734, 0.5399], ["Mg", 0.9059, 0.4613, 0.8218], ["Mg", 0.9865, 0.208, 0.3917], ["O", 0.6915, 0.2929, 0.7271], ["O", 0.3301, 0.1378, 0.5506], ["Mg", 0.8679, 0.6298, 0.3834], ["Mg", 0.7623, 0.4986, 0.4898], ["O", 0.6804, 0.0942, 0.8848], ["Mg", 0.7018, 0.4967, 0.3002], ["Mg", 0.7852, 0.2105, 0.7532], ["O", 0.6553, 0.3602, 0.6223], ["Mg", 0.6631, 0.2527, 0.8617], ["Mg", 0.9805, 0.9463, 0.4097], ["O", 0.1075, 0.0141, 0.4746], ["Mg", 0.5316, 0.5252, 0.7456], ["O", 0.2251, 0.8312, 0.7555], ["O", 0.0994, 0.7591, 0.2783], ["Mg", 0.3184, 0.2828, 0.4209], ["Mg", 0.4785, 0.7602, 0.343], ["O", 0.093, 0.9142, 0.3645], ["Mg", 0.0213, 0.753, 0.6484], ["O", 0.7699, 0.0898, 0.2852], ["Mg", 0.6953, 0.3666, 0.3924], ["Mg", 0.4402, 0.5317, 0.6021], ["O", 0.9284, 0.4433, 0.6657], ["Mg", 0.8422, 0.4561, 0.6019], ["O", 0.9367, 0.0733, 0.8501], ["Mg", 0.5199, 0.2279, 0.7561], ["Mg", 0.8713, 0.9399, 0.5935], ["Mg", 0.4583, 0.5961, 0.2546], ["Mg", 0.8716, 0.7061, 0.7654], ["O", 0.6786, 0.1056, 0.5008], ["O", 0.7095, 0.5421, 0.4204], ["Mg", 0.112, 0.9253, 0.7362], ["O", 0.4414, 0.8363, 0.8079], ["Mg", 0.3392, 0.0846, 0.6211], ["Mg", 0.818, 0.4756, 0.7087], ["Mg", 0.8301, 0.8909, 0.8406], ["O", 0.8668, 0.3009, 0.5681], ["Mg", 0.8242, 0.6774, 0.5736], ["O", 0.1571, 0.2935, 0.519], ["O", 0.7803, 0.4387, 0.8732], ["Mg", 0.9117, 0.0283, 0.2959], ["Mg", 0.0164, 0.1448, 0.7816], ["Mg", 0.4352, 0.3812, 0.297], ["Mg", 0.0543, 0.3523, 0.5585], ["Mg", 0.0139, 0.5315, 0.4802], ["Mg", 0.6288, 0.8344, 0.7578], ["Mg", 0.1025, 0.2084, 0.8809], ["O", 0.334, 0.794, 0.5528], ["Mg", 0.7779, 0.7564, 0.676], ["O", 0.3934, 0.1837, 0.4334], ["O", 0.1387, 0.3095, 0.8157], ["O", 0.416, 0.9908, 0.477], ["O", 0.2055, 0.5776, 0.7196], ["O", 0.2357, 0.3493, 0.7198], ["O", 0.7019, 0.8636, 0.6907], ["Mg", 0.3291, 0.9071, 0.8177], ["Mg", 0.2148, 0.5325, 0.2853], ["O", 0.6544, 0.7924, 0.8282], ["O", 0.9621, 0.0507, 0.6522], ["Mg", 0.0289, 0.8484, 0.5077], ["O", 0.2304, 0.1862, 0.6371], ["Mg", 0.3397, 0.9522, 0.701], ["O", 0.675, 0.8198, 0.4708], ["Mg", 0.4485, 0.1898, 0.3605], ["O", 0.138, 0.0831, 0.7676], ["Mg", 0.3605, 0.7425, 0.742], ["O", 0.0719, 0.9993, 0.2712], ["O", 0.9535, 0.8167, 0.703], ["O", 0.0309, 0.308, 0.908], ["Mg", 0.5178, 0.4863, 0.5099], ["Mg", 0.4444, 0.9756, 0.3962], ["Mg", 0.3151, 0.6258, 0.5399], ["Mg", 0.1136, 0.5226, 0.6506], ["O", 0.46, 0.647, 0.7535], ["O", 0.083, 0.5104, 0.8118], ["O", 0.9234, 0.5795, 0.7657], ["O", 0.6981, 0.6035, 0.5187], ["O", 0.8164, 0.2758, 0.8223], ["Mg", 0.7764, 0.2873, 0.5032], ["Mg", 0.5558, 0.5161, 0.3891], ["Mg", 0.0315, 0.1185, 0.4948], ["O", 0.8419, 0.8905, 0.3483], ["O", 0.9497, 0.8447, 0.8163], ["O", 0.2976, 0.6849, 0.3286], ["O", 0.7396, 0.1184, 0.6532], ["Mg", 0.5998, 0.926, 0.652], ["O", 0.8169, 0.4544, 0.3361], ["Mg", 0.1971, 0.2945, 0.3308], ["O", 0.581, 0.9306, 0.3758], ["O", 0.8072, 0.8858, 0.2467], ["Mg", 0.9425, 0.4286, 0.3832], ["Mg", 0.7636, 0.0094, 0.4839], ["Mg", 0.2679, 0.2658, 0.7922], ["Mg", 0.3038, 0.8074, 0.478], ["O", 0.1341, 0.6879, 0.63], ["O", 0.8326, 0.6717, 0.3113], ["O", 0.0246, 0.1966, 0.316], ["Mg", 0.0893, 0.0042, 0.6367], ["Mg", 0.2528, 0.8242, 0.3275], ["Mg", 0.218, 0.0441, 0.3212], ["O", 0.4301, 0.1413, 0.6925], ["Mg", 0.495, 0.9755, 0.5454], ["O", 0.4734, 0.6193, 0.5329], ["Mg", 0.2075, 0.4266, 0.4571], ["O", 0.7354, 0.7639, 0.6011], ["O", 0.5913, 0.1735, 0.39], ["Mg", 0.7524, 0.1066, 0.5737], ["H", 0.839, 0.8721, 0.215], ["H", 0.0845, 0.0172, 0.2351], ["H", 0.3514, 0.7049, 0.23], ["H", 0.1181, 0.7736, 0.2421], ["H", 0.7616, 0.499, 0.8877], ["H", 0.3678, 0.543, 0.9034], ["H", 0.5368, 0.3384, 0.9062], ["H", 0.6433, 0.0427, 0.9148]]}, "definitions": "The barrier for holes is the channel's valence edge less the insulator's, and that for electrons is the insulator's conduction edge less the channel's. By our own rule, the glass's valence edge passes over one filled level for every 20 anions, which in oxides usually puts it 0.2 to 0.7 eV under the highest, and with nitrogen can put it further. Its conduction edge passes over up to as many empty levels that are spread over fewer than ten atoms.", "run_times": ["r²SCAN and HSE06 on the channel in our DFT code, 2 runs (3 to 12 atoms): 17 to 235 s each on 16 vCPUs (AMD EPYC, Intel Xeon).", "melt, quench and vibrations of the glass with PET-MAD, 6 runs (132 atoms): 2,167 to 2,276 s each on 4 vCPUs (AMD EPYC).", "r²SCAN relaxation of the glass in our DFT code, 6 runs (132 atoms): 111 to 925 s each on 16 vCPUs (AMD EPYC, Intel Xeon).", "levels of the glass in our DFT code, once with HSE06 and twice with dielectric-dependent PBE0, 6 runs (132 atoms): 323 to 548 s each on 16 vCPUs (AMD EPYC).", "melt and quench of the film with PET-MAD, 16 runs (192 atoms): 2,750 to 3,723 s each on 4 vCPUs (AMD EPYC).", "relaxation of the sheet on the film with PET-MAD and D3, 16 runs (228 atoms): 575 to 1,003 s each on 4 vCPUs (AMD EPYC).", "r²SCAN+rVV10 relaxation of the stack in our DFT code, 16 runs (228 atoms): 122 to 346 s each on 16 vCPUs (AMD EPYC, Intel Xeon)."]}